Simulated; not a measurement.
{"material": "amorphous SiO₂/largely crystalline HfO₂ with an oxide layer of 75% Be and 25% Li", "family": "dipole layers between amorphous silica and largely crystalline hafnia", "design": {"dopant": "Li", "codopant": "Be", "share": 75}, "added_cations_1e14_per_cm2": {"Be": 5.44, "Li": 1.81}, "method": "Learned potentials made this structure. NEP89 quenched the two films, and PET-MAD relaxed them, and then, with every mass set to 25 u, melted the middle of the stack at 5000 K, held it at 3200 K for 4.5 ps, cooled it to 1400 K in 9 ps and then to 100 K, and relaxed it. r²SCAN at 500 eV (PAW, Γ point, dipole correction) then relaxed it for up to 12 steps, towards 0.12 eV/Å. Atoms tagged 0 stayed where the potentials put them, and those tagged 2 moved as one body. The undoped stacks' and crystalline oxides' values were calculated beforehand in the DFT code, with the same PAW files. A threshold shift is the vacuum step of a blank, which is the same stack with a layer of HfO₂, less this stack's.", "check_against_measurements": "This method missed its check: for six elements, differences between mean shifts were 0.32 V off, where 0.25 was allowed and predicting no change gives 0.44. That supports a large change's direction, and not its size. The other quantities are unchecked. No measured shift was compared for Be. No measured shift was compared for Li.", "limits": "There is no silicon channel, gate metal or fixed charge, and the layer was put at the interface by hand. The potentials have no explicit long-range electrostatics. PET-MAD's energies favour large dipoles more than r²SCAN's do, so it probably exaggerates differences between layers. The slab's free faces can set its gap. The melt's height is fixed by an assumed volume for each oxide, which the added thickness mostly repeats.", "note": "This is one small glass. Its step scatters from glass to glass by 0.6 to 1.2 V, depending on the layer, so only the mean of many is a prediction. A state's shares are as the DFT code divides it among the atoms, and another division would give other shares.", "zero_of_the_shifts": "The blank only adds HfO₂ to HfO₂, which should shift nothing, yet its vacuum step lies 0.26 ± 0.05 V from that of the stack with no layer, for an unknown cause. So the zero of these shifts is unsure by about that much, and those from the blank were mostly more negative than the measured ones. This layer's mean shift is negative from the blank and positive from the stack with no layer, so the calculation doesn't show which way it moves a threshold.", "threshold_shift_of_all_cells_V": {"mean": -0.21, "standard_error": 0.079, "cells": 128, "mean_from_the_stack_with_no_layer": 0.055}, "r2SCAN": {"vacuum_step_hafnia_less_silica_eV": -2.255, "slab_gap_eV": 3.989, "highest_filled_state_shares": {"O": 0.93, "Si": 0.01, "Hf": 0.02, "Be": 0.02, "Li": 0.01}, "lowest_empty_state_shares": {"O": 0.4, "Si": 0.0, "Hf": 0.6, "Be": 0.0, "Li": 0.0}, "threshold_shift_V": 0.872, "largest_force_left_eV_per_angstrom": 0.063, "dopants": {"Be": {"effective_coordination_number": 3.2, "oxygen_bond_angstrom": 1.568, "share_of_its_oxygens_on_Si": 0.36, "share_of_its_oxygens_on_Hf": 0.64}, "Li": {"effective_coordination_number": 3.56, "oxygen_bond_angstrom": 2.061, "share_of_its_oxygens_on_Si": 0.5, "share_of_its_oxygens_on_Hf": 0.75}}, "Si_O_Si_bridges": 44, "oxygens_on_one_Si": 8, "O_O_bonds": 0}, "structure_from_the_learned_potentials": {"cell_angstrom": [10.5, 10.5, 27.0], "elements": "O O O O O O O O Si O Si O O O Si O Si O O Si O Si O O Si Si Si O O O Si O O O Si O Si O O O Si O O O O O O O O Si Si Si Si O Si O O O O Si O O Si O Si O Si O O O Si Si Hf O O Hf Hf O O O O Hf O O O O O Hf O Hf O O O O Hf O O Hf O Hf O Hf O O O O O O Hf O O O O Hf Hf Hf O Hf O O Hf O O O Hf O Hf O O O Hf Hf O O Hf O Hf O O O Hf O Hf O O Be Be O Be Be O Li Li O O O O Be Be", "tags": "001010101101101100101000000111100101010101101000101000101111001110101011212122221212212111121121211212122211222212112122112122122122112111121211111111111111111", "positions_angstrom": [[5.346, 7.885, 5.378], [6.791, 5.822, 5.778], [7.731, 9.894, 10.221], [0.037, 2.566, 6.594], [8.098, 7.428, 11.332], [3.437, 4.273, 8.013], [8.56, 5.004, 12.065], [1.665, 0.792, 5.626], [2.298, 8.292, 10.196], [6.969, 1.887, 9.94], [1.586, 2.216, 6.388], [7.296, 5.208, 9.799], [1.673, 7.192, 9.166], [2.336, 8.826, 7.124], [7.989, 0.746, 9.384], [1.93, 3.443, 9.985], [7.77, 0.373, 6.226], [4.191, 5.452, 5.754], [6.557, 2.365, 16.259], [1.474, 7.513, 7.6], [5.236, 0.969, 11.681], [8.383, 5.905, 6.048], [7.542, 0.557, 7.822], [5.347, 9.317, 7.574], [9.937, 8.491, 5.838], [5.214, 8.133, 8.689], [2.143, 9.734, 5.763], [10.499, 3.325, 11.739], [9.892, 10.212, 12.066], [3.822, 8.486, 9.596], [0.201, 0.159, 10.73], [5.153, 6.782, 7.773], [8.458, 3.424, 7.913], [5.669, 4.668, 14.095], [2.932, 2.97, 8.828], [1.168, 9.494, 10.113], [5.375, 6.476, 6.176], [6.239, 9.17, 12.25], [8.534, 5.994, 7.673], [1.804, 5.874, 16.167], [9.028, 3.075, 6.415], [7.627, 0.775, 13.013], [9.831, 4.885, 9.744], [8.937, 9.77, 5.927], [0.518, 5.945, 11.91], [9.098, 7.178, 5.301], [3.725, 9.862, 5.322], [1.899, 6.135, 6.821], [9.629, 0.863, 9.662], [8.52, 4.809, 8.783], [7.097, 8.654, 10.98], [2.922, 4.879, 6.582], [5.168, 9.394, 5.946], [10.449, 7.977, 7.292], [8.986, 10.422, 13.418], [0.84, 8.941, 5.059], [6.275, 7.902, 9.814], [1.335, 1.204, 11.224], [4.081, 2.028, 16.021], [1.503, 2.787, 11.401], [6.382, 10.398, 5.512], [2.355, 1.893, 7.774], [1.514, 6.831, 12.835], [4.258, 2.263, 9.527], [6.091, 0.217, 12.83], [8.192, 1.866, 5.718], [5.485, 2.194, 10.619], [2.261, 3.598, 5.79], [2.546, 5.776, 13.551], [8.988, 4.465, 5.563], [10.008, 4.816, 11.373], [7.477, 5.912, 11.267], [4.029, 2.307, 21.516], [8.518, 9.004, 13.976], [2.74, 4.06, 21.886], [5.64, 7.488, 16.576], [1.364, 4.059, 20.416], [0.242, 9.309, 20.12], [8.022, 5.802, 19.926], [8.016, 9.304, 19.925], [2.307, 7.803, 11.764], [4.026, 9.307, 21.517], [6.593, 5.564, 16.499], [5.495, 5.808, 20.118], [5.18, 7.557, 21.937], [6.905, 4.008, 18.419], [2.768, 9.307, 19.934], [5.16, 3.987, 15.939], [9.751, 6.186, 16.745], [0.435, 4.28, 16.432], [2.387, 3.138, 12.667], [7.986, 7.556, 21.878], [6.793, 0.5, 18.195], [0.612, 3.991, 14.531], [1.363, 7.56, 20.418], [6.321, 7.416, 14.604], [2.735, 0.557, 21.888], [3.028, 9.274, 17.83], [1.637, 7.567, 18.16], [4.032, 5.807, 21.514], [1.164, 2.38, 16.746], [6.615, 4.058, 20.411], [6.984, 9.32, 16.165], [10.426, 7.56, 21.941], [5.182, 4.057, 21.939], [2.738, 7.56, 21.89], [1.617, 0.421, 18.236], [1.592, 4.255, 18.293], [9.274, 9.307, 21.509], [2.772, 5.811, 19.933], [0.244, 2.309, 20.12], [5.49, 9.309, 20.121], [1.986, 1.103, 14.763], [9.276, 2.308, 21.51], [5.468, 0.49, 16.345], [0.541, 0.479, 16.2], [5.178, 0.558, 21.941], [2.885, 2.259, 17.843], [7.985, 0.56, 21.874], [10.425, 0.558, 21.938], [0.609, 7.611, 16.096], [9.846, 0.736, 14.546], [7.988, 4.06, 21.887], [7.193, 7.571, 18.116], [6.608, 0.559, 20.409], [8.018, 2.316, 19.926], [8.241, 9.519, 17.759], [0.247, 5.81, 20.125], [10.429, 4.056, 21.94], [4.131, 0.56, 17.973], [1.361, 0.558, 20.416], [9.276, 5.806, 21.512], [9.265, 0.846, 17.448], [0.825, 7.597, 14.098], [6.61, 7.559, 20.408], [4.082, 4.022, 17.744], [3.037, 5.839, 17.861], [5.342, 0.238, 14.268], [4.415, 9.18, 16.262], [2.77, 2.305, 19.934], [8.072, 5.585, 17.771], [5.492, 2.309, 20.121], [7.89, 2.313, 17.774], [9.13, 3.793, 17.214], [3.15, 3.904, 15.005], [5.603, 4.474, 12.552], [6.112, 6.161, 13.766], [1.824, 9.316, 16.131], [2.997, 5.556, 15.057], [2.93, 2.289, 14.961], [4.261, 7.492, 18.154], [0.522, 2.158, 13.804], [3.053, 10.028, 14.63], [9.836, 9.031, 16.713], [4.206, 6.038, 15.995], [6.137, 5.954, 12.182], [5.518, 3.525, 11.464], [2.035, 4.186, 13.753], [7.301, 8.604, 14.701]]}, "structure_after_r2SCAN": {"cell_angstrom": [10.5, 10.5, 27.0], "elements": "O O O O O O O O Si O Si O O O Si O Si O O Si O Si O O Si Si Si O O O Si O O O Si O Si O O O Si O O O O O O O O Si Si Si Si O Si O O O O Si O O Si O Si O Si O O O Si Si Hf O O Hf Hf O O O O Hf O O O O O Hf O Hf O O O O Hf O O Hf O Hf O Hf O O O O O O Hf O O O O Hf Hf Hf O Hf O O Hf O O O Hf O Hf O O O Hf Hf O O Hf O Hf O O O Hf O Hf O O Be Be O Be Be O Li Li O O O O Be Be", "tags": "001010101101101100101000000111100101010101101000101000101111001110101011212122221212212111121121211212122211222212112122112122122122112111121211111111111111111", "positions_angstrom": [[5.346, 7.885, 5.378], [6.791, 5.822, 5.778], [7.818, 9.904, 10.21], [0.037, 2.566, 6.594], [8.194, 7.408, 11.246], [3.437, 4.273, 8.013], [8.621, 5.001, 12.056], [1.665, 0.792, 5.626], [2.33, 8.266, 10.158], [7.009, 1.892, 9.911], [1.586, 2.216, 6.388], [7.304, 5.178, 9.795], [1.706, 7.157, 9.152], [2.336, 8.826, 7.124], [8.031, 0.753, 9.354], [1.938, 3.519, 9.956], [7.77, 0.373, 6.226], [4.191, 5.452, 5.754], [6.763, 2.244, 16.097], [1.474, 7.513, 7.6], [5.32, 0.917, 11.612], [8.383, 5.905, 6.048], [7.542, 0.557, 7.822], [5.347, 9.317, 7.574], [9.937, 8.491, 5.838], [5.214, 8.133, 8.689], [2.143, 9.734, 5.763], [10.526, 3.246, 11.705], [10.017, 10.273, 11.974], [3.855, 8.48, 9.601], [0.272, 0.162, 10.599], [5.153, 6.782, 7.773], [8.458, 3.424, 7.913], [5.836, 4.596, 13.981], [2.932, 2.97, 8.828], [1.197, 9.449, 10.033], [5.375, 6.476, 6.176], [6.335, 9.113, 12.199], [8.534, 5.994, 7.673], [2.019, 5.765, 16.032], [9.028, 3.075, 6.415], [7.72, 0.734, 12.956], [9.841, 4.857, 9.731], [8.937, 9.77, 5.927], [0.624, 5.835, 11.851], [9.098, 7.178, 5.301], [3.725, 9.862, 5.322], [1.899, 6.135, 6.821], [9.679, 0.871, 9.567], [8.52, 4.809, 8.783], [7.187, 8.632, 10.908], [2.922, 4.879, 6.582], [5.168, 9.394, 5.946], [10.449, 7.977, 7.292], [9.11, 10.409, 13.319], [0.84, 8.941, 5.059], [6.341, 7.914, 9.753], [1.442, 1.196, 11.0], [4.268, 1.925, 15.875], [1.54, 2.756, 11.315], [6.382, 10.398, 5.512], [2.355, 1.893, 7.774], [1.63, 6.726, 12.748], [4.249, 2.234, 9.516], [6.194, 0.165, 12.74], [8.192, 1.866, 5.718], [5.51, 2.165, 10.563], [2.261, 3.598, 5.79], [2.707, 5.685, 13.423], [8.988, 4.465, 5.563], [10.054, 4.751, 11.345], [7.553, 5.907, 11.227], [4.277, 2.176, 21.353], [8.699, 8.954, 13.818], [2.988, 3.929, 21.723], [5.856, 7.378, 16.442], [1.611, 3.928, 20.253], [0.489, 9.178, 19.957], [8.269, 5.671, 19.763], [8.263, 9.173, 19.762], [2.361, 7.764, 11.717], [4.274, 9.176, 21.354], [6.79, 5.441, 16.362], [5.742, 5.677, 19.955], [5.428, 7.426, 21.774], [7.12, 3.876, 18.259], [3.015, 9.176, 19.771], [5.37, 3.863, 15.793], [9.97, 6.072, 16.646], [0.634, 4.176, 16.304], [2.451, 3.02, 12.582], [8.233, 7.425, 21.715], [7.009, 0.39, 18.048], [0.766, 3.924, 14.41], [1.61, 7.429, 20.255], [6.558, 7.315, 14.492], [2.982, 0.426, 21.725], [3.245, 9.159, 17.667], [1.857, 7.449, 18.022], [4.279, 5.676, 21.351], [1.341, 2.265, 16.617], [6.862, 3.928, 20.248], [7.197, 9.238, 16.01], [10.674, 7.429, 21.778], [5.43, 3.927, 21.776], [2.985, 7.429, 21.726], [1.838, 0.299, 18.078], [1.827, 4.127, 18.14], [9.522, 9.176, 21.346], [3.019, 5.68, 19.77], [0.492, 2.179, 19.957], [5.738, 9.179, 19.958], [2.17, 0.997, 14.635], [9.524, 2.178, 21.347], [5.665, 0.387, 16.217], [0.743, 0.356, 16.047], [5.425, 0.428, 21.778], [3.081, 2.155, 17.675], [8.232, 0.429, 21.711], [10.672, 0.427, 21.775], [0.814, 7.494, 15.997], [9.979, 0.7, 14.457], [8.235, 3.93, 21.724], [7.413, 7.456, 17.96], [6.855, 0.428, 20.246], [8.266, 2.185, 19.763], [8.453, 9.417, 17.601], [0.494, 5.679, 19.962], [10.676, 3.926, 21.777], [4.339, 0.453, 17.825], [1.609, 0.428, 20.253], [9.524, 5.675, 21.349], [9.477, 0.728, 17.316], [0.938, 7.466, 14.013], [6.858, 7.428, 20.245], [4.307, 3.914, 17.592], [3.27, 5.725, 17.701], [5.429, 0.163, 14.166], [4.638, 9.06, 16.136], [3.017, 2.174, 19.771], [8.278, 5.461, 17.613], [5.739, 2.179, 19.958], [8.107, 2.197, 17.604], [9.319, 3.682, 17.033], [3.327, 3.8, 14.863], [5.661, 4.47, 12.445], [6.269, 6.083, 13.671], [2.045, 9.189, 15.975], [3.196, 5.449, 14.92], [3.123, 2.188, 14.805], [4.485, 7.368, 18.02], [0.662, 2.102, 13.71], [3.286, 9.939, 14.456], [10.046, 8.93, 16.566], [4.41, 5.943, 15.841], [6.191, 5.955, 12.101], [5.524, 3.493, 11.407], [2.182, 4.101, 13.644], [7.509, 8.521, 14.565]]}, "run_times": ["melt and quench of 2 cells with the learned potential PET-MAD, 64 runs (159 atoms): 2,230 to 5,603 s each on 4 vCPUs (AMD EPYC, Intel Xeon).", "r²SCAN relaxation, 128 runs (159 atoms): 107 to 1,411 s each on 16 vCPUs (AMD EPYC, Intel Xeon).", "HSE06 single point, 4 runs (159 atoms): 487 to 757 s each on 16 vCPUs (AMD EPYC, Intel Xeon)."]}